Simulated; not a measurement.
{"formula": "CaRhPd", "space_group": "Imma", "property": "relaxed structure and formation energy", "method": {"name": "r²SCAN", "program": "dft", "known_error": "On alloys and other crystals with few anions or none in our tests, it missed measured formation enthalpies by 0.05 eV per atom and volumes by 1.5% on average. Its competing phases and elements may have used any of our builds. Put on one zero, their energies agreed within 0.13 meV per atom in nine of ten, but about one magnetic run in fifty ended in another state."}, "notes": ["A learned potential took the relaxation's first steps, and DFT finished it. No distortion of lower symmetry was looked for, except any that an order of spins or orbitals brings, so the crystal may be unstable against one.", "The hull is built from a list of measured and predicted phases of these elements, in the same method. Most of those were relaxed by a learned potential and then loosely by DFT, which in a few left the potential's cell as it was.", "In our tests the cohesive energies of 22 transition metals missed by 0.4 eV per atom on average, and a compound carries its elements' errors in proportion.", "The states at the Fermi level are averaged over about 0.1 eV.", "The formation energy is relative to fcc Ca, fcc Rh and fcc Pd (ferromagnetic in r²SCAN, unlike the real metal; the moments lower that metal by about 10 meV per Pd atom).", "Our list of phases has no other structure of this formula, so none was compared."], "caution": "Some of these results are doubtful; see the notes after them.", "structure": {"cell": {"a": 5.263, "b": 5.388, "c": 7.667}, "sites": [["Ca", "4e", 0, 0.25, 0.6218], ["Rh", "4c", 0.25, 0.25, 0.25], ["Pd", "4a", 0, 0, 0]], "relaxed_in": "r²SCAN", "before_relaxation": {"source": "a calculated one from the Alexandria database", "space_group": "Imma", "cell": {"a": 5.353, "b": 5.452, "c": 7.657}, "sites": [["Ca", "4e", 0, 0.25, 0.6222], ["Rh", "4c", 0.25, 0.25, 0.25], ["Pd", "4a", 0, 0, 0]]}}, "values": {"formation_energy_eV_per_atom": -0.562, "energy_above_hull_meV_per_atom": 20, "cohesive_energy_eV_per_atom": 4.44, "band_gap_eV": 0.0, "states_at_fermi_level_per_eV_per_atom": 0.58, "unenhanced_sommerfeld_coefficient_mJ_per_K2_per_mol_of_atoms": 1.38, "density_g_per_cm3": 7.62, "volume_Å3_per_atom": 18.12, "magnetic_order": "ferromagnetic", "kind_of_order_is_decided_in_this_method": false, "net_moment_μB_per_formula_unit": 0.22, "dimensions_of_bonding": 3, "is_polar": false, "nearest_neighbours_Å": {"Rh–Rh": 2.63, "Rh–Pd": 2.69, "Ca–Pd": 3.1}, "neighbours": {"Ca": "6 Pd (4 at 3.10 and 2 at 3.20 Å), 6 Rh (2 at 3.14 and 4 at 3.16 Å) and 4 Ca (2 at 3.28 and 2 at 3.29 Å)", "Rh": "2 Rh at 2.63 Å, 4 Pd at 2.69 Å and 6 Ca (2 at 3.14 and 4 at 3.16 Å) [icosahedron]", "Pd": "4 Rh at 2.69 Å, 2 Pd at 2.69 Å and 6 Ca (4 at 3.10 and 2 at 3.20 Å) [icosahedron]"}, "lowest_mixture_of_other_formulas": [{"formula": "CaPd2", "space_group": "Fd-3m", "share_of_atoms": 0.5, "formation_energy_eV_per_atom": -0.716, "structure_is_from": "the Materials Project"}, {"formula": "CaRh2", "space_group": "P6_3/mmc", "share_of_atoms": 0.5, "formation_energy_eV_per_atom": -0.448, "structure_is_by_analogy": true}], "energy_above_that_mixture_meV_per_atom": 20}, "notes_on_the_results": {"notes": ["The magnetic order is undecided, since the lowest states are too close to rank with confidence. DFT often gives a metal weak moments that the real one lacks, so this one's may not be real."]}, "run_times": {"relaxation_and_ground_state": ["The learned potential PET-MAD, first guess at the structure, which DFT may not use (6 atoms): 11 s on 4 vCPUs (Intel Xeon).", "r²SCAN single point, 8 runs: from 8 s (6 atoms, 72 k-points, spin-polarised) to 39 s (12 atoms, 150 k-points, spin-polarised, light settings) on 4 vCPUs (Intel Xeon), summing to 2.6 min.", "r²SCAN single point, 5 runs (spin-polarised): from 10 s (12 atoms, 192 k-points, light settings) to 55 s (12 atoms, 500 k-points) on 16 vCPUs, summing to 2.3 min.", "r²SCAN relaxation, 3 runs (spin-polarised): from 11 s (6 atoms, 7×7×7 k-mesh, 5 steps) to 51 s (12 atoms, 500 k-points, 5 steps) on 16 vCPUs (AMD EPYC), summing to 73 s.", "r²SCAN single point with band energies (6 atoms, 10×10×10 k-mesh, bands at 322 k-points, spin-polarised): 14 s on 16 vCPUs (AMD EPYC).", "Together these used 71 vCPU-minutes."]}}